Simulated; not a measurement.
{"formula": "Ba4CaCu2Cr4F28", "space_group": "C2", "property": "relaxed structure and formation energy", "method": {"name": "r²SCAN+U (U = 3 eV on Cu and 1 eV on Cr)", "program": "dft", "known_error": "On oxides, oxysalts and halides of mono- and divalent Cu in our tests, each left out of the fit of its elements' energies, it missed measured formation enthalpies by 0.02 eV per atom on average. Its competing phases and elements may have used any of our builds. Put on one zero, their energies agreed within 0.13 meV per atom in nine of ten, but about one magnetic run in fifty ended in another state."}, "notes": ["The hull is built from a list of measured and predicted phases of these elements, in the same method. Most of those were relaxed by a learned potential and then loosely by DFT, which in a few left the potential's cell as it was.", "The energies of the metals with a U, and of O₂, F₂ and Cl₂, each have a shift that is fitted to measured formation enthalpies.", "In our tests on fluorides of Cr and Co, the method favoured the metal's higher valence by about 0.2 eV per metal atom, which bears on the energy above the hull.", "A label such as Ba1 counts that element's sites, in the structure's order.", "The formation energy is relative to bcc Ba, fcc Ca, Cu's fitted energy, Cr's fitted energy and F₂'s fitted energy.", "Our list of phases has no other structure of this formula, so none was compared.", "The relaxed crystal is itself among the listed phases, one from the Materials Project.", "In our tests on five chlorides and bromides, the gap in r²SCAN with a U was up to 1.5 eV too narrow. We have tested no fluoride, whose gap may be several eV too narrow.", "r²SCAN+U can choose the wrong magnetic order, or give one to a crystal that really has none."], "caution": "Some of these results are doubtful; see the notes after them.", "structure": {"cell": {"a": 13.876, "b": 5.28, "c": 14.799, "beta": 91.52}, "sites": [["Ba", "4c", 0.1788, 0, 0.372], ["Ba", "4c", 0.1882, 0.12, 0.8717], ["Ca", "2a", 0, 0.6284, 0], ["Cu", "4c", 0.0059, 0.557, 0.2512], ["Cr", "4c", 0.1249, 0.0354, 0.6295], ["Cr", "4c", 0.1222, 0.0703, 0.1237], ["F", "4c", -0.007, 0.1139, 0.4073], ["F", "4c", 0.0074, 0.9834, 0.9069], ["F", "4c", 0.0522, 0.4937, 0.8628], ["F", "4c", 0.0649, 0.6137, 0.3614], ["F", "4c", 0.0777, 0.8626, 0.7318], ["F", "4c", 0.0864, 0.2516, 0.2308], ["F", "4c", 0.1227, 0.3507, 0.042], ["F", "4c", 0.1393, 0.7564, 0.5651], ["F", "4c", 0.1319, 0.3252, 0.7009], ["F", "4c", 0.1349, 0.779, 0.1997], ["F", "4c", 0.1598, 0.8557, 0.0256], ["F", "4c", 0.1816, 0.2165, 0.5366], ["F", "4c", 0.2467, 0.6329, 0.8464], ["F", "4c", 0.2458, 0.9811, 0.6798]], "relaxed_in": "r²SCAN+U (U = 3 eV on Cu and 1 eV on Cr)", "before_relaxation": {"source": "a calculated one from the Materials Project", "space_group": "C2", "cell": {"a": 14.16, "b": 5.404, "c": 15.033, "beta": 91.37}, "sites": [["Ba", "4c", 0.1813, 0, 0.3764], ["Ba", "4c", 0.1868, 0.1463, 0.872], ["Ca", "2a", 0, 0.6532, 0], ["Cu", "4c", 0.0009, 0.5759, 0.2517], ["Cr", "4c", 0.12, 0.056, 0.6224], ["Cr", "4c", 0.122, 0.0984, 0.1246], ["F", "4c", 0.0012, 0.1435, 0.4001], ["F", "4c", 0.0066, 0.9977, 0.9041], ["F", "4c", 0.0543, 0.5137, 0.8631], ["F", "4c", 0.0589, 0.6397, 0.3601], ["F", "4c", 0.0856, 0.8659, 0.7279], ["F", "4c", 0.0869, 0.2855, 0.2303], ["F", "4c", 0.1175, 0.3707, 0.0399], ["F", "4c", 0.1231, 0.7979, 0.5453], ["F", "4c", 0.1381, 0.3271, 0.7025], ["F", "4c", 0.1413, 0.8144, 0.2027], ["F", "4c", 0.1604, 0.8806, 0.027], ["F", "4c", 0.1673, 0.2618, 0.5307], ["F", "4c", 0.2471, 0.6737, 0.8504], ["F", "4c", 0.2466, 0.9831, 0.6542]]}}, "values": {"formation_energy_eV_per_atom": -3.269, "energy_above_hull_meV_per_atom": 24, "band_gap_eV": 0.41, "gap_is_direct": true, "least_direct_gap_eV": 0.41, "density_g_per_cm3": 4.46, "volume_Å3_per_atom": 13.9, "magnetic_order": "ferrimagnetic", "kind_of_order_is_decided_in_this_method": false, "net_moment_μB_per_formula_unit": 8.0, "dimensions_of_bonding": 3, "is_polar": true, "nearest_neighbours_Å": {"Cr–F": 1.76, "Cu–F": 1.83, "Ca–F": 2.29, "Ba–F": 2.58}, "neighbours": {"Ba1": "11 F at 2.58 to 3.19 Å [1 more F at 3.49 Å]", "Ba2": "12 F at 2.67 to 3.22 Å [distorted BaF₁₂ anticuboctahedron; 1 more F at 3.81 Å]", "Ca": "8 F at 2.29 to 2.54 Å", "Cu": "6 F (4 at 1.83 to 2.01 and 2 at 2.29 to 2.39 Å) [CuF₆ octahedron, uneven bonds, angles 81 to 99°]", "Cr1": "6 F at 1.76 to 1.90 Å [CrF₆ octahedron, angles 82 to 98°]", "Cr2": "6 F at 1.89 to 1.93 Å [CrF₆ octahedron, angles 86 to 98°]", "F1": "1 Cr at 1.76 Å and 1 Ba at 2.71 Å", "F2": "1 Cr at 1.90 Å, 1 Ca at 2.33 Å and 1 Ba at 2.67 Å", "F3": "1 Cu at 1.88 Å, 1 Ca at 2.29 Å and 1 Ba at 2.73 Å", "F4": "1 Cu at 1.83 Å and 1 Ba at 2.58 Å", "F5 and F6": "1 Cr at 1.90 to 1.93 Å, 1 Cu at 1.99 to 2.01 Å (Cr–F–Cu 133 to 134°) and 1 Ba at 2.76 to 2.88 Å", "F7": "1 Cr at 1.91 Å, 1 Ca at 2.32 Å and 2 Ba at 2.96 and 3.22 Å", "F8 and F13": "1 Cr at 1.77 to 1.89 Å and 2 Ba at 2.73 to 3.19 Å", "F9 and F10": "1 Cr at 1.86 to 1.91 Å, 1 Cu at 2.29 to 2.39 Å (Cr–F–Cu 123 to 124°) and 2 Ba at 2.83 to 3.01 Å", "F11": "1 Cr at 1.92 Å, 1 Ca at 2.54 Å and 2 Ba at 2.71 and 2.85 Å", "F12": "1 Cr at 1.87 Å and 2 Ba at 2.69 and 2.77 Å", "F14": "1 Cr at 1.84 Å and 3 Ba (1 at 2.86, 1 at 3.04 and 1 at 3.06 Å)"}, "shortest_distances_of_other_pairs_Å": {"Ca–Cr": 3.39, "Ba–Cr": 3.55, "Cu–Cr": 3.59, "Ca–Cu": 3.73, "Ba–Cu": 3.77}, "lowest_mixture_of_other_formulas": [{"formula": "Ba2CaCuCr2F14", "space_group": "C2/c", "share_of_atoms": 0.513, "formation_energy_eV_per_atom": -3.462, "structure_is_from": "the Materials Project"}, {"formula": "BaCrF6", "space_group": "C2/m", "share_of_atoms": 0.41, "formation_energy_eV_per_atom": -3.347, "structure_is_from": "the Materials Project"}, {"formula": "CuF2", "space_group": "P2_1/c", "share_of_atoms": 0.077, "formation_energy_eV_per_atom": -1.878, "structure_is_from": "the Materials Project"}], "energy_above_that_mixture_meV_per_atom": 24}, "notes_on_the_results": {"notes": ["DFT reaches this structure both by itself and after a learned potential has taken the relaxation's first steps. No distortion of lower symmetry was looked for, except any that an order of spins or orbitals brings, so the crystal may be unstable against one.", "The crystal's relaxation moved far from the starting structure.", "Through its 11 F, Ba1 shares faces with 1 Ba and 1 Cr, edges with 2 Ba, 1 Cu and 3 Cr, and corners with 3 Ba, 2 Cu and 1 Cr. Through its 12 F, Ba2 shares faces with 1 Ba and 2 Cr, edges with 2 Ba, 3 Ca, 1 Cu and 2 Cr, and corners with 3 Ba, 2 Cu and 1 Cr. Through its 8 F, Ca shares edges with 6 Ba and 2 Cr, and corners with 2 Cu and 2 Cr. Through its 6 F, Cu shares edges with 2 Ba, and corners with 4 Ba, 1 Ca and 4 Cr. Through its 6 F, Cr1 shares faces with 2 Ba, edges with 2 Ba, and corners with 1 Ba and 2 Cu. Through its 6 F, Cr2 shares a face with 1 Ba, edges with 3 Ba and 1 Ca, and corners with 1 Ba, 1 Ca and 2 Cu.", "The magnetic order is undecided, since the lowest states are too close to rank with confidence.", "Occupations of the d shells' natural orbitals, out of 1 for each spin, with U = 1 eV on Cr and 3 eV on Cu: Cu, majority 1.00 × 2, 0.99 × 2, 0.98 and minority 1.00 × 2, 0.99, 0.98, 0.22; Cr1, majority 0.97, 0.96, 0.37, 0.30 × 2 and minority 0.30, 0.27, 0.20, 0.15, 0.14; Cr2, majority 0.98 × 2, 0.97, 0.25, 0.24 and minority 0.21, 0.19, 0.09 × 3.", "The electrons with a U may settle in several states, and this is the lowest that a search found in this cell.", "The band gap is direct, at the zone-boundary point k = (0.5, 0.5, −0.5). Both edges of the gap belong to the majority spin. The conduction bands are as low at a point near k = (1, 0.36, −0.34), to within 0.01 eV. Here k is in the reciprocal axes of the conventional cell."]}, "run_times": {"relaxation_and_ground_state": ["The learned potential PET-OMat, first guess at the structure, which DFT may not use (39 atoms): 15 s on 4 vCPUs (Intel Xeon).", "r²SCAN+U single point, 57 runs: from 12 s (39 atoms, 12 k-points, spin-polarised, light settings) to 2.7 min (78 atoms, 36 k-points, spin-polarised, light settings) on 16 vCPUs (AMD EPYC), summing to 69 min.", "r²SCAN+U search for the lowest filling of the orbitals, 3 runs (39 atoms, spin-polarised, light settings): from 2.1 min (9 k-points) to 9.6 min (5 k-points) on 4 vCPUs (AMD EPYC), summing to 21 min.", "r²SCAN+U relaxation, 2 runs (39 atoms, spin-polarised): 76 s (24 k-points, 8 steps) and 2.0 min (40 k-points, 9 steps) on 16 vCPUs (AMD EPYC).", "r²SCAN+U single point with band energies, 2 runs (39 atoms, 80 k-points, spin-polarised): 2.5 min (bands at 53 k-points) and 3.2 min (bands at 100 k-points) on 16 vCPUs (AMD EPYC).", "Together these used 22 vCPU-hours."]}}